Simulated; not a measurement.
{"formula": "Pt7Ga2Sn", "space_group": "I4/mmm", "property": "electric field gradients and quadrupole couplings", "method": {"name": "r²SCAN", "program": "dft", "known_error": "These runs use's own PAW data, which differ from the ground state's."}, "notes": ["The gradients are for atoms at rest. Vzz is the tensor's principal value of largest size. A coupling is the size of eQVzz/h, for the isotope's tabulated quadrupole moment Q (Stone, IAEA, INDC(NDS)-0833, 2021). A site's number counts its element's sites in the structure's order.", "Spin–orbit coupling is left out, which can move the gradients at and beside Pt and Sn. In our tests it moved some heavy elements' by next to nothing, and Bi's in Bi₂Se₃ by over half."], "caution": "Some of these results are doubtful; see the notes after them.", "structure": {"cell": {"a": 4.062, "c": 19.839}, "sites": [["Pt", "2a", 0, 0, 0], ["Pt", "4d", 0, 0.5, 0.25], ["Pt", "8g", 0, 0.5, 0.0996], ["Ga", "4e", 0, 0, 0.1757], ["Sn", "2b", 0, 0, 0.5]], "relaxed_in": "r²SCAN", "starting_structure": "a calculated one from the Alexandria database"}, "values": {"sites": {"Pt1": {"Vzz_1e21_V_per_m2": -14.3, "asymmetry": 0.0, "Vzz_axis": "along c"}, "Pt2": {"Vzz_1e21_V_per_m2": 4.51, "asymmetry": 0.0, "Vzz_axis": "along c"}, "Pt3": {"Vzz_1e21_V_per_m2": -11.6, "asymmetry": 0.1, "Vzz_axis": "at right angles to c"}, "Ga": {"Vzz_1e21_V_per_m2": 0.27, "asymmetry": 0.0, "isotope": "69Ga", "quadrupole_coupling_size_MHz": 1.12, "highest_NQR_line_MHz": 0.56}, "Sn": {"Vzz_1e21_V_per_m2": -1.92, "asymmetry": 0.0}}}, "ground_state": {"method": "r²SCAN", "program": "dft", "energy_above_hull_meV_per_atom": 42, "magnetic_order": "none"}, "notes_on_the_results": {"notes": ["By Löwdin's projections in the DFT code, Pt1's d orbitals hold 9.09 electrons, and dxy + dx²−y² − (dxz + dyz)/2 − dz² is −0.01, with z along the axis of Vzz; Pt2's d orbitals hold 9.04 electrons, and dxy + dx²−y² − (dxz + dyz)/2 − dz² is −0.03, with z along the axis of Vzz; Pt3's d orbitals hold 9.07 electrons, and dxy + dx²−y² − (dxz + dyz)/2 − dz² is +0.07, with z along the axis of Vzz. These counts move charge from anions to cations, so they compare only between sites with like neighbours, and to about 0.03 electron. A positive imbalance makes Vzz more positive, but uneven p orbitals, which aren't counted, often outweigh it.", "The gradient at Pt1, Pt2 and Pt3 is what is left of large parts that cancel.", "At Ga and Sn, a coarser mesh of k-points may change the gradient by up to a quarter, or by 0.04 × 10²¹ V/m² where it is small.", "We haven't compared a gradient at Pt1, Pt2 and Pt3 with measurement, so the known error doesn't cover it."]}, "run_times": {"this_property": ["r²SCAN single point with electric field gradients (10 atoms, 2,352 k-points): 2.1 min on 4 vCPUs (Intel Xeon).", "r²SCAN single point with electric field gradients on a coarser k-mesh as a check (10 atoms, 1,152 k-points): 62 s on 4 vCPUs (Intel Xeon).", "r²SCAN single point (10 atoms, 576 k-points): 25 s on 4 vCPUs (AMD EPYC).", "Together these used 14 vCPU-minutes."]}}